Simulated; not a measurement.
{"formula": "FeCoGa2", "space_group": "P4/mmm", "property": "phonon-limited electrical resistivity", "method": {"name": "An attempt at harmonic phonons and their coupling to each spin's electrons by linear response in PBEsol, without spin–orbit coupling, and then at the Boltzmann equation with the spins held as they came out, whose result our own script scales to the converged plasma energies", "program": "dft"}, "notes": ["Magnons and disorder of the spins are left out. They add to the resistivity and mix the two spins' currents, the more so the nearer the ordering temperature is, which isn't calculated here.", "These numbers are for spins that are held in order, which can itself make directions differ. If the real crystal orders only below 300 K, or not at all, then at 300 K its current isn't polarised, and any disordered moments may scatter more than the phonons do.", "It's in PBEsol since we don't run r²SCAN's linear response on magnets.", "The remaining notes are on the crystal's structure and ground state.", "r²SCAN puts the magnetic metals Cr, Fe and Co too low in energy beside many of their compounds, so one that has been made can seem unstable, most of all where that element is among its competing phases.", "r²SCAN can give a metal moments that are too large, or that the real one lacks, and can choose the wrong order."], "caution": "Some of these results are doubtful; see the notes after them.", "structure": {"cell": {"a": 4.188, "c": 2.751}, "sites": [["Fe", "1a", 0, 0, 0], ["Co", "1c", 0.5, 0.5, 0], ["Ga", "2e", 0, 0.5, 0.5]], "relaxed_in": "r²SCAN", "starting_structure": "a calculated one from the Open Quantum Materials Database"}, "values": {"resistivity_300K_microohm_cm": null}, "ground_state": {"method": "r²SCAN", "program": "dft", "energy_above_hull_meV_per_atom": 128, "magnetic_order": "antiferromagnetic"}, "notes_on_the_results": {"notes": ["No value is given. PBEsol loses or turns 96% of its moments, so the response would be of another state than the ground state's. Either state may be the real one.", "Its moments change by 100% with the smearing and k-points of the linear response, so they are too fragile for it. The run's numbers follow all the same. They may be far off.", "The DFT code relaxed the crystal again in PBEsol, starting from the ground state's magnetic order, where its volume is 4.8% smaller and its cell's proportions change by 8%. The moments within its atoms' spheres are 96% below the ground state's. Linear response gave its harmonic phonons and their coupling to each spin's electrons, on a mesh that stands for a supercell 11 Å wide.", "With the spins held as they came out, the Boltzmann equation gives a perfect crystal 8.45 μΩ cm from phonons at 300 K, as the inverse of its mean conductivity. It is 7.92 in the plane of a and b, and 9.77 along c. The mean free path, weighted by the current, is 14.8 nm.", "Carriers, in PBEsol: those of each spin have a plasma energy of 3.17 eV and 0.43 states per eV per atom, with λ = 0.15 and λ_tr = 0.19. λ_tr counts each collision by how much it turns the current.", "The two spins conduct alike along every direction, so the current isn't polarised.", "By Drude's formula, the resistivity is scaled from the plasma energies on the Fermi surface's mesh to the converged ones. On half as many points along each axis of that mesh, it differs by up to 3%. For a spin that carries much of the current, the density of states on the mesh for the Fermi surface is 5% above the converged one, so λ is probably about as much too high. The phonons' own mesh wasn't refined. At q = (0, 0, 0.5), q = (0.25, 0.25, 0) and q = (0.5, 0, 0.5) in the reciprocal axes of the cell that is given, where a distortion would double the magnetic cell, the phonons are merely interpolated, so an instability there could be missed.", "The remaining notes are on the crystal's structure and ground state.", "Another structure of this formula, one from the Materials Project in space group P4/mmm too but with its atoms arranged differently, lies 35 meV per atom below the crystal."], "on_the_method": {"known_error": "It leaves out magnons and disorder of the spins, and in our tests it gave 0.24 to 0.79 times the measured resistivities of seven magnets that are ordered at 300 K, and Fe's current a polarisation of 21%, against 77% measured in a film (arXiv:2412.20531). Those runs had passed the checks that this one failed."}}, "run_times": {"this_property": ["PBEsol single point (8 atoms, 90 k-points, spin-polarised): 7 s on 4 vCPUs (Intel Xeon 6975P-C).", "PBEsol single point (8 atoms, 864 k-points, spin-polarised): 3 s on one H100 GPU.", "PBEsol relaxation (8 atoms, 400 k-points, spin-polarised, 8 steps): 5 s on one H100 GPU.", "PBEsol relaxation (8 atoms, 400 k-points, spin-polarised, 4 steps): 11 s on 16 vCPUs (Intel Xeon).", "PBEsol DFPT electron–phonon coupling with its ground state and Boltzmann resistivity (8 atoms, 324 k-points, 12-point q-mesh, 6,144-point fine k- and q-mesh, spin-polarised): 71 min on 60 vCPUs (Intel Xeon).", "Together these used 71 vCPU-hours and 8 s of an H100."]}}